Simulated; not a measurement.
{"subject": "Diffusion of one N adatom on Fe(100)", "series": ["Adatoms on Fe(100), in which the adatom changes", "N adatoms on metals' bcc (100) faces, in which the substrate's metal changes"], "method": {"RPBE": "Plane-wave PAW in the DFT code, with a cutoff of 510 eV (the middle of a smooth one), 3 × 3 k-points centred on Γ, Gaussian smearing of 0.15 eV extrapolated to zero, and a dipole correction. Spin is collinear, with a free moment. Each site and saddle is converged to 0.03 eV/Å on DFT's own forces, and each saddle's DFT curvature along its path is negative or nearly zero, unless a doubt says otherwise. Forces had an SCF tolerance of 1e-6 eV an atom, which is looser than the default. Each energy had the default, and the program's search for lower electronic states. In a magnetic slab that search keeps the order of the slab's moments.", "r²SCAN+rVV10": "Converged in the same way at its own lattice constant (-0.2%), with a cutoff of 510 eV. Its points began at RPBE's, and it had no search of its own for other sites or paths.", "search": "The learned potential PET-OMat-S v1.0.0, corrected to this case's 17 RPBE points, proposed the structures. From 5 unlike places it found 3 sites and traced 3 paths between sites. Exchange with the surface's atoms isn't covered. Every energy here is DFT's, but which sites a saddle joins, and the stability of each point in other directions, rest on that corrected potential.", "left_out": "The energies have no zero-point or thermal part, and no spin–orbit coupling. The cell is neutral, and the surface has no defects but those named."}, "known_errors": ["Against 87 measured barriers on flat faces, mostly of metals, r²SCAN+rVV10's median error is 26% (0.08 eV), more often too high than too low, which misses our mark of 20%. Between cases that share an adatom or a substrate and differ by over 0.1 eV, it has the right order in 169 of 186 pairs, with a mean error of 47% of the mean difference. The measurements have errors too, and those of different laboratories sometimes differ severalfold. On the 67 that all three have, the median errors are 25% in r²SCAN+rVV10, 26% in PBEsol and 19% in RPBE.", "Against 26 measured adsorption energies of metal atoms, nearly all on metals, r²SCAN+rVV10's median error is 26% (0.53 eV; always guessing the measured median gives 15%), and it binds too strongly in 21. That misses our mark of 10%.", "A harder search from other starts, begun on another potential, was made for 24 random cases of this sort. It changed none of 31 barriers by over 0.03 eV, and 2 more had a value in only one of the searches. Rearranged structures are only met by chance, and it met one over 0.1 eV below the usual search's lowest in 1 of those cases. In one its lowest site was 1.6 eV (20%) higher.", "In 15 random cases on flat metals, two more layers with a finer k-mesh and more vacuum changed barriers by a mean of 0.01 eV (2% of their mean size) and at most 0.03 eV, and adsorption energies by a mean of 0.04 eV (1% or less of their mean size) and at most 0.14 eV. In 1 case the larger cell gave no barrier. In one more the two cells' lowest sites were unlike structures, 2.8 eV apart.", "In 11 random cases on flat metals, a wider cell changed barriers by a mean of 0.01 eV (3% of their mean size) and at most 0.07 eV, and adsorption energies by a mean of 0.04 eV (1% of their mean size) and at most 0.11 eV. In one more the two cells' lowest sites were unlike structures, 1.1 eV apart."], "meanings": "An adsorption energy is from the clean slab and the free atom, and is negative where the atom binds. A barrier for hopping is the highest saddle on the lowest route that was found from the adatom's lowest site to a copy of it, less that site's energy. A structure counts as rearranged, and not as a site, if an atom of the slab has left its place, or if the adatom lies over 2 Å below where it would touch the slab from above (by covalent radii).", "energies_eV": {"barrier for hopping, in the easiest direction": {"RPBE": 1.075, "r²SCAN+rVV10": 1.305}, "adsorption energy": {"RPBE": -6.176, "r²SCAN+rVV10": -6.356}}, "rates_per_second": {"about": "At 25, 100, 250 and 400 °C, for crossing one copy of that saddle from the site that its barrier counts from, by transition-state theory with no tunnelling or recrossing. Every method takes RPBE's prefactors, which treat the adatom alone, on a held slab, as a quantum harmonic oscillator. The prefactors haven't been checked against measurements, and an error of 0.1 eV in a barrier changes a rate 49-fold at 25 °C and 5.6-fold at 400 °C.", "hopping, in the easiest direction": {"prefactor": "8.2e12, 8.1e12, 8.1e12, 8.1e12 (from vibrations of 11.2, 12.5 and 12.5 THz at the site, and 12.7 and 16.9 THz across the saddle)", "RPBE": "5.5e-6, 2.5e-2, 3.6e2, 7.3e4", "r²SCAN+rVV10": "7.1e-10, 1.9e-5, 2.2e0, 1.4e3"}}, "routes_in_RPBE": {"barrier for hopping, in the easiest direction": "Routes of this height span the whole plane. On the corrected potential one of them has 2 moves, of 1.5 and 1.5 Å, and advances by (0.0, -2.9) Å."}, "sites_and_saddles_in_RPBE": {"lowest site": {"place": "a fourfold hollow", "nearest_neighbours_A": "4 Fe at 1.96, 1 Fe at 1.99", "height_over_the_clean_slab's_outermost_atom_A": 0.43, "most_displaced_atom_of_the_slab": "Fe, by 0.15 Å", "adatom's_Bader_charge_e": -1.3, "adatom's_Hirshfeld_moment_muB_along_the_top_layer's": 0.0, "change_in_the_work_function_eV": 0.06, "atoms_around_the_adatom_A": "N 0.00 0.00 0.00; Fe 1.35 -1.36 -0.41; Fe -1.36 1.35 -0.41; Fe 1.36 1.35 -0.41; Fe -1.36 -1.36 -0.40; Fe 0.00 0.00 -1.99; Fe -2.85 0.00 -1.86; Fe 0.00 2.85 -1.86; Fe 0.00 -2.85 -1.86; Fe 2.86 0.00 -1.86; Fe -1.44 1.44 -3.35; Fe -1.44 -1.44 -3.36; Fe 1.44 1.44 -3.35; Fe 1.44 -1.44 -3.35"}, "saddle of the hop": {"energy_over_the_lowest_site_eV": 1.075, "place": "0.5 Å from a bridge", "nearest_neighbours_A": "2 Fe at 1.81, 1 Fe at 1.85", "height_over_the_clean_slab's_outermost_atom_A": 0.23, "most_displaced_atom_of_the_slab": "Fe, by 0.30 Å", "adatom's_Bader_charge_e": -1.15, "adatom's_Hirshfeld_moment_muB_along_the_top_layer's": -0.04, "change_in_the_work_function_eV": 0.06, "adatom's_rough_share_of_the_motion_along_the_path": 0.74, "atoms_around_the_adatom_A": "N 0.00 0.00 0.00; Fe -0.61 -1.70 -0.14; Fe -0.61 1.70 -0.14; Fe 0.91 0.00 -1.60; Fe -1.90 0.00 -1.58; Fe 2.39 -1.45 -0.26; Fe 2.39 1.45 -0.26; Fe 0.92 -2.89 -1.66; Fe 0.92 2.89 -1.66; Fe -0.50 -1.43 -3.12; Fe -0.50 1.43 -3.12; Fe -3.36 -1.46 -0.23; Fe -3.36 1.47 -0.23; Fe -1.96 -2.89 -1.69; Fe -1.96 2.89 -1.69; Fe 3.79 0.00 -1.64; Fe 2.35 -1.43 -3.12; Fe 2.35 1.43 -3.12"}, "other site 1": {"energy_over_the_lowest_site_eV": 1.004, "place": "a bridge", "nearest_neighbours_A": "2 Fe at 1.80, 1 Fe at 1.90, 1 Fe at 1.91", "height_over_the_clean_slab's_outermost_atom_A": 0.01, "most_displaced_atom_of_the_slab": "Fe, by 0.39 Å", "adatom's_Bader_charge_e": -1.19, "adatom's_Hirshfeld_moment_muB_along_the_top_layer's": -0.03, "change_in_the_work_function_eV": 0.04, "atoms_around_the_adatom_A": "N 0.00 0.00 0.00; Fe 1.80 0.00 0.11; Fe -1.80 0.00 0.11; Fe 0.00 -1.39 -1.30; Fe 0.00 1.39 -1.30; Fe 1.43 0.00 -2.89; Fe -1.43 0.00 -2.89; Fe 1.47 -2.92 -0.04; Fe -1.47 -2.92 -0.04; Fe -1.47 2.93 -0.04; Fe 1.47 2.93 -0.04; Fe -2.90 -1.44 -1.44; Fe 2.90 -1.44 -1.44; Fe 2.90 1.44 -1.44; Fe -2.90 1.44 -1.44"}}, "clean_surface": {"work_function_eV": {"RPBE": 3.71, "r²SCAN+rVV10": 3.82}, "top_layer's_d_band_centre_from_the_Fermi_level_eV": {"RPBE": {"Fe": -1.15}}, "largest_Hirshfeld_moment_of_an_atom_muB": {"RPBE": 3.12, "r²SCAN+rVV10": 3.29}}, "free_atom": {"moment_muB": {"RPBE": 3.0, "r²SCAN+rVV10": 3.0}}, "run_times": ["r²SCAN+rVV10 relaxation of a bulk metal in the DFT code (1 atoms): 10 s on 8 vCPUs (AMD EPYC).", "r²SCAN+rVV10 relaxation of a clean slab (96 atoms): 678 s on 16 vCPUs (AMD EPYC).", "RPBE relaxation of a bulk metal in the DFT code (1 atoms): 7 s on 8 vCPUs (AMD EPYC).", "RPBE relaxation of a clean slab, 2 runs (96 atoms): 72 to 321 s each on 16 vCPUs (AMD EPYC).", "search for sites and paths on the learned potential PET-OMat-S v1.0.0 (97 atoms): 83 s on 8 vCPUs (AMD EPYC).", "RPBE single points that steer the search in the DFT code, 2 runs (97 atoms): 188 to 200 s each on 16 vCPUs (AMD EPYC).", "search for sites and paths on the learned potential PET-OMat-S v1.0.0, corrected to the DFT points so far, 6 runs (97 atoms): 33 to 199 s each on 8 vCPUs (AMD EPYC, Intel Xeon).", "RPBE points that settle a minimum, and its search for lower states, in the DFT code, 2 runs (97 atoms): 445 to 478 s each on 16 vCPUs (AMD EPYC).", "RPBE points that settle a saddle, and its search for lower states, in the DFT code, 2 runs (97 atoms): 550 to 697 s each on 16 vCPUs (AMD EPYC).", "RPBE single point of a clean slab, with the search for lower states, in the DFT code (96 atoms): 450 s on 16 vCPUs (AMD EPYC).", "RPBE states of a free atom in the DFT code (1 atoms): 16 s on 8 vCPUs (AMD EPYC).", "RPBE single points for the adatom's vibrations in the DFT code, 2 runs (97 atoms): 557 to 602 s each on 16 vCPUs (AMD EPYC).", "r²SCAN+rVV10 single point of a clean slab, with the search for lower states, in the DFT code (96 atoms): 722 s on 16 vCPUs (AMD EPYC).", "r²SCAN+rVV10 states of a free atom in the DFT code (1 atoms): 41 s on 8 vCPUs (AMD EPYC).", "r²SCAN+rVV10 points that settle a minimum, and its search for lower states, in the DFT code (97 atoms): 434 s on 32 vCPUs (AMD EPYC).", "r²SCAN+rVV10 points that settle a saddle, and its search for lower states, in the DFT code (97 atoms): 574 s on 32 vCPUs (AMD EPYC)."]}